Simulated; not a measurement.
{"formula": "AgAuCl2", "space_group": "C2/m", "property": "band gap", "method": {"name": "HSE06, without phonons or spin–orbit coupling, but for the values that name the coupling", "program": "dft", "known_error": "In our tests on 80 compounds of Cu or Ag, HSE06 missed the measured gap by 0.35 eV on average, and was usually too narrow."}, "notes": ["HSE06's band edges were sought on its k-mesh, at points where the ground state's bands lie at or near their edges, and where its own levels pointed to a narrower gap. So a place that symmetry doesn't fix is usually taken from those bands, and is only rough.", "The change that spin–orbit coupling makes to the gap is from HSE06 made self-consistent with it.", "Coordinates of k are in the reciprocal axes of the conventional cell."], "caution": "The crystal's structure or ground state is in some doubt; see the notes after the results.", "values": {"band_gap_eV": 3.33, "gap_type": "indirect", "valence_top_at": "zone-boundary point k = (1, 0, 0)", "conduction_bottom_at": "near k = (0.17, 0, 0.07)", "least_direct_gap_eV": 3.7, "least_direct_gap_at": "near k = (0.22, 0, 0.07)", "band_gap_with_spin_orbit_eV": 3.29, "least_direct_gap_with_spin_orbit_eV": 3.66}, "structure": {"cell": {"a": 9.888, "b": 3.783, "c": 4.939, "beta": 96.2}, "sites": [["Ag", "2a", 0, 0, 0], ["Au", "2d", 0, 0.5, 0.5], ["Cl", "4i", 0.3294, 0, 0.779]], "relaxed_in": "r²SCAN+rVV10", "starting_structure": "a calculated one from the Alexandria database"}, "ground_state": {"method": "r²SCAN+rVV10", "program": "dft", "energy_above_hull_meV_per_atom": 59, "band_gap_eV": 2.37, "band_gap_with_spin_orbit_eV": 2.34, "magnetic_order": "none"}, "notes_on_the_results": {"notes": ["The remaining notes are on the crystal's structure and ground state.", "The crystal's relaxation moved far from the starting structure."]}, "run_times": {"this_property": ["HSE06 single point with band energies, 2 runs (4 atoms): 7 s (48 k-points, bands at 2 k-points) and 13 s (100 k-points, bands at 6 k-points) on 16 vCPUs (Intel Xeon).", "HSE06+SOC single point with band energies (4 atoms, 48 k-points, bands at 2 k-points): 17 s on 16 vCPUs (Intel Xeon).", "Together these used 9.9 vCPU-minutes."]}}